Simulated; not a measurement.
{"formula": "NaPrTiO4", "space_group": "P4/nmm", "property": "Seebeck coefficient against doping and temperature", "of": {"carriers": "electrons"}, "method": {"name": "Boltzmann equation at a constant relaxation time, on r²SCAN's bands with spin–orbit coupling", "program": "VASP 6.6.1 and BoltzTraP2 26.3.1", "known_error": "In our only tests with gaps over 1 eV in r²SCAN, on three oxides and TiCoSb, whose gaps reach 2.2 eV, it fell short of all 14 measured coefficients, typically by a third. Our checks add no k-points between the lines that a note describes, so a value can occasionally be off by several times what they show, above all where many bands cross near an edge, as in a supercell."}, "notes": ["The bands are VASP's, with its own PAW files, since our DFT code can't give spin–orbit coupling with the PAW files that we made to hold 4f in the core. So their gap without the coupling can differ from the ground state's.", "Each mass is that of one parabolic band with as many electrons and the same conductivity or Seebeck coefficient.", "While one sign of carrier conducts, the coefficient depends on how the relaxation time changes with energy, and not on its length. The second set of values has scattering in proportion to the density of states, which in doped crystals missed measurements by more, nearly always falling short, and sometimes had the wrong sign.", "The highest power factor is sought among the dopings of 10¹⁷ to 10²¹ per cm³ that give the coefficient the carriers' own sign, and leave the Fermi level within 0.5 eV of the gap.", "Doping only moves the Fermi level in the static crystal's bands, which is crude at 10²¹ per cm³. Phonon drag and polarons are left out, and whether the crystal can be so doped or so heated isn't calculated.", "The remaining notes are on the crystal's structure and ground state.", "Pr is calculated as trivalent, with its 4f electrons held in the core, so their moment and levels are left out. Its PAW file is pslibrary's, regenerated with an added f projector that was set by agreement with VASP.", "Pr's filled 4f level can really lie above the anions' bands, and narrow the gap greatly.", "The gap in r²SCAN is usually too narrow, unless a real 4f level lies inside it."], "caution": "Some of these results are doubtful; see the notes after them.", "values": {"net_doping_per_cm3": [1e+18, 1e+19, 1e+20, 1e+21], "seebeck_coefficient_microvolt_per_K": {"300 K": [-566, -368, -171, -28], "600 K": [-626, -428, -230, -55], "900 K": [-662, -463, -265, -80]}, "seebeck_coefficient_with_scattering_by_density_of_states_microvolt_per_K": {"300 K": [-562, -363, -167, -22], "600 K": [-619, -421, -222, -44], "900 K": [-651, -453, -254, -65]}, "seebeck_coefficient_by_axis_microvolt_per_K": {"a": {"300 K": [-566, -368, -171, -28], "600 K": [-626, -428, -230, -55], "900 K": [-662, -463, -265, -80]}, "c": {"300 K": [null, null, null, null], "600 K": [null, null, null, null], "900 K": [null, null, null, null]}}, "conductivity_over_relaxation_time_1e18_per_ohm_m_s": {"300 K": [0.031, 0.31, 3.0, 26], "600 K": [0.029, 0.29, 2.9, 25], "900 K": [0.028, 0.28, 2.8, 25]}, "conductivity_over_relaxation_time_by_axis_1e18_per_ohm_m_s": {"a": {"300 K": [0.046, 0.46, 4.5, 39], "600 K": [0.044, 0.44, 4.4, 38], "900 K": [0.042, 0.42, 4.2, 37]}, "c": {"300 K": [null, null, null, null], "600 K": [null, null, null, null], "900 K": [null, null, null, null]}}, "fermi_level_above_the_conduction_band_bottom_eV": {"300 K": [-0.12, -0.06, 0.02, 0.24], "600 K": [-0.27, -0.15, -0.02, 0.24], "900 K": [-0.44, -0.26, -0.07, 0.23]}, "conductivity_mass_in_electron_masses": {"300 K": [0.92, 0.92, 0.93, 1.1], "600 K": [0.96, 0.96, 0.97, 1.1], "900 K": [1.0, 1.0, 1.0, 1.1]}, "seebeck_mass_in_electron_masses": {"300 K": [1.8, 1.7, 1.6, 0.92], "600 K": [1.4, 1.4, 1.3, 0.93], "900 K": [1.2, 1.2, 1.2, 0.92]}, "highest_power_factor_over_relaxation_time_1e10_W_per_m_K2_s": {"300 K": 8.9, "600 K": 17, "900 K": 24}, "doping_at_that_power_factor_per_cm3": {"300 K": 1e+20, "600 K": 2e+20, "900 K": 3e+20}, "seebeck_coefficient_at_that_power_factor_microvolt_per_K": {"300 K": -168, "600 K": -172, "900 K": -174}, "gap_of_these_bands_eV": 3.03}, "structure": {"origin_choice": 2, "cell": {"a": 3.734, "c": 13.087}, "sites": [["Na", "2c", 0.25, 0.25, 0.0826], ["Pr", "2c", 0.25, 0.25, 0.3903], ["Ti", "2c", 0.25, 0.25, 0.7749], ["O", "2c", 0.25, 0.25, 0.5715], ["O", "2c", 0.25, 0.25, 0.9081], ["O", "4f", 0.75, 0.25, 0.262]], "relaxed_in": "r²SCAN", "starting_structure": "a calculated one from the Materials Project"}, "ground_state": {"method": "r²SCAN", "program": "our DFT code", "energy_above_hull_meV_per_atom": 0, "magnetic_order_without_4f_moments": "none"}, "notes_on_the_results": {"notes": ["The bands have a gap of 3.03 eV, against a gap of 3.03 eV without spin–orbit coupling. The 4f electrons of Pr are held in the core. That leaves out their moments, which would scatter the carriers, and their levels, which may lie in the gap and trap them.", "The sums count the calculated bands' states within 1.2 eV of the band edges, with BoltzTraP2's limit on the Fermi function's argument (fd._FD_XMAX) set to 60. For the second set, our script finds the mean squared velocity at each energy in bins of 0.005 meV, on up to eight randomly shifted k-meshes.", "BoltzTraP2 interpolated the bands from 450 k-points that symmetry leaves distinct, and misses further points near the edges by about 1 meV. The crystal's lattice planes lie up to 13.1 Å apart, so each k-point near a band edge was put on a line of 16 across the zone, at right angles to those planes. As a check, the sums were repeated with lines of half as many, and with a Fourier series that is smoother from one line to the next, each time with other random shifts. That changes the given tables of Seebeck coefficients and conductivities by 4% or less, with a coefficient's size taken as at least 86 μV/K and at most 500. Any that it changes by over 5%, or doesn't give, is null, as is an axis's coefficient wherever its conductivity is. So is any mass or power factor that rests on one, or itself changes by over 10%, or whose best doping isn't settled.", "The values without an axis are for grains of all orientations side by side. It can conduct under 5% as well along c as it does at best, so the coefficient there is of little use."]}, "run_times": {"this_property": ["VASP, r²SCAN single point, 2 runs (14 atoms): 2.5 min (32 k-points, light settings) and 7.5 min (128 k-points) on 4 vCPUs (AMD EPYC).", "VASP, r²SCAN single point with band energies (14 atoms, 50 k-points, bands at 60 k-points): 9.1 min on 4 vCPUs (AMD EPYC).", "VASP, r²SCAN+SOC single point with band energies, 5 runs (14 atoms, 50 k-points): from 13 min (bands at 24 k-points) to 35 min (bands at 165 k-points) on 16 vCPUs, summing to 2.1 h.", "BoltzTraP2, band interpolation and Boltzmann transport, 3 runs (14 atoms, 26 bands): from 43 s (247 irreducible k-points) to 54 s (450 irreducible k-points) on 4 vCPUs (AMD EPYC), summing to 2.5 min.", "Together these used 35 vCPU-hours."]}}